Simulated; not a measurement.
{"material": "amorphous Si₀.₈Ba₀.₂O₁.₈ on 4H-SiC", "family": "amorphous insulators on GaN and silicon carbide", "design": {"channel": "4H-SiC", "host": "Si", "guest": "Ba", "share": 0.2, "nitrogen": 0}, "what": "one cell of amorphous Si₀.₈Ba₀.₂O₁.₈", "formula": "Ba8O72Si32", "method": "Quenched from the melt with the learned potential PET-MAD, which also gave the vibrations, and relaxed with its cell in r²SCAN (our DFT code). The gap with vibrations is from one snapshot, so its difference from the gap at rest is noisy. A gap is at Γ. It passes over one filled level for every 20 anions, and up to as many empty ones that are spread over fewer than ten atoms. The optical permittivity is from r²SCAN in VASP.", "check_against_measurements": {"summary": "Barriers for holes were compared with 18 photoemission values from three groups, mostly of simple oxides on GaN. A change of insulator within one group's values was 0.63 eV off, against 1.03 eV for predicting no change, but among the metal oxides alone it was hardly better than predicting no change. Barriers for electrons failed the same check (1.6 eV off, no better than no change), and oxynitrides, the interface's own dipole and the other properties are unchecked.", "properties": {"barrier for holes": {"bar": "missed, with an error in a change of 0.63 eV, where 0.5 was allowed and predicting no change gives 1.03", "least_change_taken_as_resolved": "0.65 eV"}}, "failed": {"barrier for electrons": "an error in a change of 1.63 eV, against a bar of 0.50 and 1.60 for predicting no change"}}, "known_limit": "Against 12 measured cases on GaN and SiC, ten of this method's conduction edges were within about 0.8 eV, as often high as low. MgO's was about 3 eV too low, and that of an oxide of Al and Ti 1.5 eV too high. So a change in the barrier for electrons between insulators was no better than predicting none.", "caveats": ["By our own rule, a cell is partly crystallised if its cations' strongest Bragg peak is over half a perfect crystal's. Glassy ones have 0.15 to 0.4 of it, and some lie between.", "The hybrid's gaps of these glasses can miss those of real films by about 2 eV either way. Silica's is 9.9 eV against a measured 8.9 (Afanas'ev and Stesmans, 2000), and MgO's barriers on GaN are 2.3 eV for holes and 0.1 for electrons, against a measured 1.2 and 2.8 (Supardan and colleagues, 2019)."], "quench_ps": 14.1, "partly_crystallised": false, "density_g_cm3": 2.879, "optical_permittivity_zz": 2.294, "gap_ev": {"r2scan": 4.871, "hse06": 5.834, "dielectric_dependent_pbe0": 8.354, "dielectric_dependent_pbe0_with_vibrations": 7.752}, "cations": {"Ba": {"anions_around": 5.75, "median_bond_angstrom": 2.79}, "Si": {"anions_around": 4.031, "median_bond_angstrom": 1.631}}, "largest_force_left_ev_angstrom": 0.046, "structure_from_learned_potential": {"lattice_angstrom": [[12.161, 0.0, 0.0], [0.0, 12.161, 0.0], [0.0, 0.0, 12.161]], "sites_fractional": [["O", 0.4922, 0.7652, 0.3375], ["O", 0.7838, 0.059, 0.1942], ["O", 0.0973, 0.0427, 0.6377], ["Si", 0.1062, 0.7279, 0.2019], ["Si", 0.1678, 0.1923, 0.9345], ["O", 0.34, 0.5025, 0.5803], ["O", 0.1924, 0.1359, 0.3571], ["Si", 0.2181, 0.7022, 0.3616], ["Si", 0.4983, 0.4387, 0.2821], ["O", 0.3603, 0.0135, 0.0017], ["Ba", 0.7583, 0.2005, 0.5039], ["O", 0.3009, 0.7738, 0.4387], ["O", 0.5065, 0.1689, 0.9864], ["Si", 0.8146, 0.8953, 0.4833], ["Si", 0.4115, 0.8488, 0.4052], ["Si", 0.5861, 0.9577, 0.5151], ["Si", 0.4919, 0.7027, 0.0029], ["O", 0.0949, 0.2567, 0.672], ["Si", 0.5707, 0.513, 0.8932], ["O", 0.2938, 0.1571, 0.6496], ["O", 0.0956, 0.6756, 0.8201], ["O", 0.5758, 0.4731, 0.7671], ["Si", 0.6736, 0.2599, 0.24], ["Si", 0.3852, 0.1448, 0.0391], ["O", 0.9961, 0.0857, 0.4513], ["O", 0.9271, 0.0574, 0.0339], ["O", 0.5498, 0.422, 0.568], ["Ba", 0.3848, 0.774, 0.7088], ["O", 0.8619, 0.561, 0.4712], ["O", 0.2731, 0.4784, 0.0294], ["O", 0.8507, 0.6742, 0.9291], ["O", 0.9112, 0.9342, 0.5665], ["O", 0.6966, 0.887, 0.5498], ["O", 0.6538, 0.2711, 0.1114], ["O", 0.1262, 0.1209, 0.0456], ["Si", 0.8145, 0.6612, 0.3971], ["Si", 0.8725, 0.5214, 0.5984], ["O", 0.0824, 0.2882, 0.9205], ["O", 0.4291, 0.4192, 0.1732], ["O", 0.4231, 0.4259, 0.3946], ["O", 0.0026, 0.2608, 0.3423], ["Si", 0.9763, 0.0522, 0.58], ["O", 0.9499, 0.6105, 0.6608], ["O", 0.8946, 0.1351, 0.6402], ["O", 0.0886, 0.8247, 0.1179], ["O", 0.654, 0.2845, 0.8853], ["Si", 0.1719, 0.1427, 0.6923], ["Si", 0.6424, 0.8782, 0.0741], ["O", 0.8485, 0.6348, 0.2716], ["O", 0.5178, 0.6411, 0.8848], ["Si", 0.6329, 0.2157, 0.9912], ["O", 0.2194, 0.5798, 0.4132], ["O", 0.635, 0.9208, 0.1992], ["O", 0.8784, 0.4595, 0.8764], ["O", 0.1677, 0.6276, 0.6185], ["Ba", 0.4831, 0.1675, 0.7457], ["Si", 0.0636, 0.1401, 0.3511], ["O", 0.5889, 0.9756, 0.3839], ["Ba", 0.2339, 0.975, 0.1896], ["O", 0.4371, 0.6153, 0.0836], ["O", 0.7258, 0.1154, 0.9877], ["Si", 0.3964, 0.4873, 0.06], ["O", 0.6417, 0.1449, 0.3008], ["O", 0.3685, 0.9524, 0.3424], ["O", 0.7909, 0.981, 0.3814], ["O", 0.0349, 0.6203, 0.1627], ["O", 0.9359, 0.4002, 0.6073], ["O", 0.4082, 0.8027, 0.9678], ["O", 0.747, 0.5098, 0.6407], ["O", 0.0925, 0.4691, 0.7379], ["Si", 0.0673, 0.38, 0.6393], ["Si", 0.7983, 0.0366, 0.0663], ["Si", 0.688, 0.0104, 0.2903], ["Si", 0.0102, 0.1306, 0.111], ["O", 0.5646, 0.947, 0.9904], ["O", 0.2405, 0.6994, 0.2273], ["Ba", 0.3955, 0.1576, 0.3803], ["Si", 0.4523, 0.489, 0.5097], ["O", 0.2985, 0.215, 0.9625], ["Ba", 0.8591, 0.262, 0.8226], ["O", 0.592, 0.346, 0.3018], ["Si", 0.4433, 0.9307, 0.9367], ["O", 0.798, 0.2942, 0.2776], ["O", 0.4939, 0.6139, 0.4871], ["O", 0.4824, 0.4431, 0.9639], ["Ba", 0.9763, 0.8208, 0.9306], ["Si", 0.5568, 0.6566, 0.3753], ["O", 0.6905, 0.302, 0.6675], ["Si", 0.9275, 0.3135, 0.2473], ["O", 0.5747, 0.0721, 0.5776], ["O", 0.9581, 0.2535, 0.1302], ["O", 0.1654, 0.1143, 0.825], ["O", 0.6027, 0.7521, 0.0607], ["O", 0.5515, 0.5601, 0.2847], ["O", 0.6851, 0.5266, 0.9549], ["O", 0.44, 0.9442, 0.8063], ["Si", 0.2163, 0.5325, 0.5366], ["O", 0.8581, 0.5225, 0.081], ["O", 0.1411, 0.4233, 0.5364], ["O", 0.9547, 0.4424, 0.2484], ["Si", 0.9192, 0.5572, 0.1911], ["Si", 0.6459, 0.4238, 0.6654], ["Ba", 0.0851, 0.486, 0.9675], ["O", 0.4731, 0.876, 0.5267], ["O", 0.769, 0.9082, 0.0344], ["O", 0.0924, 0.7499, 0.3388], ["Si", 0.0731, 0.6035, 0.7157], ["O", 0.8586, 0.7785, 0.4377], ["O", 0.6829, 0.674, 0.4055], ["O", 0.3723, 0.1509, 0.1675], ["O", 0.0302, 0.0775, 0.2319], ["Si", 0.8182, 0.5495, 0.9507]]}, "structure_after_r2scan": {"lattice_angstrom": [[11.987, 0.175, -0.158], [0.175, 12.61, -0.421], [-0.158, -0.421, 12.035]], "sites_fractional": [["O", 0.4953, 0.7597, 0.3406], ["O", 0.7752, 0.0603, 0.1895], ["O", 0.0968, 0.0643, 0.6169], ["Si", 0.105, 0.7156, 0.2184], ["Si", 0.1656, 0.191, 0.9304], ["O", 0.3596, 0.4988, 0.5803], ["O", 0.1837, 0.1084, 0.3673], ["Si", 0.2227, 0.698, 0.3777], ["Si", 0.5126, 0.4417, 0.271], ["O", 0.3491, 0.0111, 0.0043], ["Ba", 0.7339, 0.2066, 0.5144], ["O", 0.3099, 0.7714, 0.4538], ["O", 0.5006, 0.1547, 0.0145], ["Si", 0.8195, 0.9043, 0.4692], ["Si", 0.4128, 0.8445, 0.4101], ["Si", 0.5881, 0.9688, 0.5189], ["Si", 0.4797, 0.7072, 0.0148], ["O", 0.0969, 0.2689, 0.663], ["Si", 0.5641, 0.5301, 0.8838], ["O", 0.2951, 0.1664, 0.6239], ["O", 0.1051, 0.6686, 0.8457], ["O", 0.5762, 0.5023, 0.7517], ["Si", 0.6837, 0.2562, 0.2369], ["Si", 0.3754, 0.1357, 0.0567], ["O", 0.9722, 0.1167, 0.4402], ["O", 0.919, 0.0397, 0.0278], ["O", 0.5748, 0.431, 0.5495], ["Ba", 0.4042, 0.7454, 0.6895], ["O", 0.8779, 0.5787, 0.4757], ["O", 0.2738, 0.4738, 0.031], ["O", 0.8412, 0.6703, 0.9271], ["O", 0.9231, 0.951, 0.5435], ["O", 0.7065, 0.9049, 0.5434], ["O", 0.6713, 0.2599, 0.1046], ["O", 0.1145, 0.1103, 0.0223], ["Si", 0.8187, 0.6668, 0.4012], ["Si", 0.8842, 0.5357, 0.5997], ["O", 0.0775, 0.2845, 0.9205], ["O", 0.4524, 0.422, 0.153], ["O", 0.4323, 0.4341, 0.3797], ["O", 0.0293, 0.2658, 0.322], ["Si", 0.9705, 0.071, 0.5656], ["O", 0.9653, 0.6172, 0.6717], ["O", 0.8855, 0.1426, 0.6398], ["O", 0.0818, 0.8061, 0.1366], ["O", 0.627, 0.2482, 0.8776], ["Si", 0.1748, 0.1582, 0.6739], ["Si", 0.6307, 0.8776, 0.0758], ["O", 0.8407, 0.626, 0.2737], ["O", 0.5089, 0.654, 0.889], ["Si", 0.6251, 0.1949, 0.9912], ["O", 0.2274, 0.5829, 0.4289], ["O", 0.6163, 0.9368, 0.1975], ["O", 0.8743, 0.4607, 0.8663], ["O", 0.1887, 0.6212, 0.6421], ["Ba", 0.454, 0.1364, 0.7686], ["Si", 0.0589, 0.1409, 0.344], ["O", 0.5867, 0.0033, 0.3917], ["Ba", 0.2287, 0.9617, 0.1891], ["O", 0.433, 0.6159, 0.0841], ["O", 0.7143, 0.0926, 0.9783], ["Si", 0.4002, 0.4905, 0.0506], ["O", 0.6397, 0.1545, 0.2993], ["O", 0.3631, 0.9386, 0.3455], ["O", 0.7887, 0.977, 0.3657], ["O", 0.0362, 0.6081, 0.1794], ["O", 0.9452, 0.4166, 0.5969], ["O", 0.3892, 0.8042, 0.994], ["O", 0.7563, 0.5326, 0.6382], ["O", 0.1024, 0.4717, 0.7441], ["Si", 0.0742, 0.3892, 0.6364], ["Si", 0.7895, 0.0247, 0.0619], ["Si", 0.6811, 0.0215, 0.2879], ["Si", 0.0036, 0.122, 0.0969], ["O", 0.5532, 0.9317, 0.9816], ["O", 0.2422, 0.6874, 0.2423], ["Ba", 0.3831, 0.144, 0.4037], ["Si", 0.4667, 0.4917, 0.5001], ["O", 0.2932, 0.2094, 0.9802], ["Ba", 0.8494, 0.2641, 0.8297], ["O", 0.6094, 0.3539, 0.2928], ["Si", 0.4237, 0.9163, 0.9411], ["O", 0.8103, 0.2816, 0.2834], ["O", 0.4964, 0.6161, 0.4877], ["O", 0.4752, 0.4579, 0.9394], ["Ba", 0.97, 0.8073, 0.9451], ["Si", 0.5618, 0.6557, 0.3792], ["O", 0.7135, 0.3337, 0.6775], ["Si", 0.9331, 0.3082, 0.2392], ["O", 0.5679, 0.0742, 0.5974], ["O", 0.9486, 0.2419, 0.1169], ["O", 0.1874, 0.1321, 0.8064], ["O", 0.5928, 0.7557, 0.0747], ["O", 0.5632, 0.5596, 0.2845], ["O", 0.6798, 0.5297, 0.951], ["O", 0.4115, 0.9137, 0.8093], ["Si", 0.2302, 0.5306, 0.5467], ["O", 0.8602, 0.5257, 0.0737], ["O", 0.156, 0.4263, 0.5403], ["O", 0.9469, 0.4341, 0.2375], ["Si", 0.917, 0.5502, 0.1926], ["Si", 0.6608, 0.4467, 0.6602], ["Ba", 0.0828, 0.4804, 0.9716], ["O", 0.4843, 0.882, 0.5263], ["O", 0.7598, 0.8982, 0.039], ["O", 0.0937, 0.743, 0.3574], ["Si", 0.0879, 0.6023, 0.7326], ["O", 0.8608, 0.7852, 0.4288], ["O", 0.6864, 0.6774, 0.4215], ["O", 0.3559, 0.1394, 0.185], ["O", 0.0282, 0.0781, 0.2191], ["Si", 0.8144, 0.5508, 0.945]]}, "run_times": ["r²SCAN and HSE06 on the channel's crystal in our DFT code (8 atoms): 8 s on 16 vCPUs (Intel Xeon).", "melt, quench and vibrations of the glass with PET-MAD, 6 runs (112 atoms): 2,638 to 3,218 s each on 4 vCPUs (AMD EPYC).", "r²SCAN relaxation of the glass in our DFT code, 6 runs (112 atoms): 131 to 828 s each on 16 vCPUs (AMD EPYC, Intel Xeon).", "levels of the glass in our DFT code, once with HSE06 and twice with dielectric-dependent PBE0, 6 runs (112 atoms): 359 to 433 s each on 16 vCPUs (AMD EPYC).", "melt and quench of the insulator on the channel with PET-MAD, 10 runs (278 atoms): 1,139 to 3,439 s each on 16 vCPUs (AMD EPYC, Intel Xeon).", "r²SCAN relaxation of the stack in our DFT code, 10 runs (374 atoms): 170 to 473 s each on 16 vCPUs (Intel Xeon)."]}